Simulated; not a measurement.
{"formula": "YNi12B6", "space_group": "Cmc2_1", "property": "relaxed structure and formation energy", "method": {"name": "r²SCAN", "program": "dft", "known_error": "On alloys and other crystals with few anions or none in our tests, it missed measured formation enthalpies by 0.05 eV per atom and volumes by 1.5% on average. Its competing phases and elements may have used any of our builds. Put on one zero, their energies agreed within 0.13 meV per atom in nine of ten, but about one magnetic run in fifty ended in another state."}, "notes": ["A learned potential took the relaxation's first steps, and DFT finished it. No distortion of lower symmetry was looked for, except any that an order of spins or orbitals brings, so the crystal may be unstable against one.", "The hull is built from a list of measured and predicted phases of these elements, in the same method. Most of those were relaxed by a learned potential and then loosely by DFT, which in a few left the potential's cell as it was.", "In our tests the cohesive energies of 22 transition metals missed by 0.4 eV per atom on average, and a compound carries its elements' errors in proportion.", "The states at the Fermi level are averaged over about 0.1 eV.", "A label such as Ni1 counts that element's sites, in the structure's order.", "The formation energy is relative to hcp Y (ferromagnetic in r²SCAN, unlike the real metal; the moments lower that metal by about 40 meV per Y atom), ferromagnetic fcc Ni and α-rhombohedral B."], "values": {"formation_energy_eV_per_atom": -0.4, "energy_above_hull_meV_per_atom": 0, "cohesive_energy_eV_per_atom": 5.51, "band_gap_eV": 0.0, "states_at_fermi_level_per_eV_per_atom": 0.45, "unenhanced_sommerfeld_coefficient_mJ_per_K2_per_mol_of_atoms": 1.05, "density_g_per_cm3": 7.56, "volume_Å3_per_atom": 9.92, "magnetic_order": "none", "dimensions_of_bonding": 3, "is_polar": true, "nearest_neighbours_Å": {"Ni–B": 1.97, "Y–B": 2.96}, "neighbours": {"Y": "6 B at 2.96 to 3.26 Å and 18 Ni at 2.99 to 3.36 Å [4 more B at 3.56 to 3.63 Å]", "Ni1": "3 B (2 at 1.98 and 1 at 2.06 Å), 9 Ni at 2.46 to 2.59 Å and 1 Y at 3.04 Å", "Ni2": "5 B (3 at 2.08 to 2.15 and 2 at 2.63 to 2.91 Å), 9 Ni at 2.46 to 2.57 Å and 1 Y at 3.05 Å [2 more B at 3.44 Å]", "Ni3": "4 B at 1.97 to 2.07 Å, 8 Ni at 2.44 to 2.61 Å and 1 Y at 3.10 Å", "Ni4": "3 B (1 at 2.04, 1 at 2.09 and 1 at 2.12 Å), 9 Ni at 2.41 to 2.61 Å and 1 Y at 2.99 Å", "Ni5": "3 B (1 at 2.01, 1 at 2.03 and 1 at 2.08 Å), 8 Ni at 2.41 to 2.66 Å and 2 Y at 3.11 and 3.36 Å", "Ni6 and Ni7": "4 B at 2.00 to 2.09 Å, 7 Ni at 2.44 to 2.66 Å and 2 Y at 3.16 to 3.35 Å [more Ni from 3.25 Å]", "B1, B3 and B4": "7 Ni at 1.97 to 2.15 Å and 1 Y at 2.96 to 3.26 Å", "B2": "9 Ni (7 at 2.03 to 2.09 and 2 at 2.63 to 2.91 Å) and 1 Y at 3.06 Å"}, "lowest_mixture_of_other_formulas": [{"formula": "Y3Ni19B10", "space_group": "C2/m", "share_of_atoms": 0.561, "formation_energy_eV_per_atom": -0.431, "structure_is_from": "the Materials Project"}, {"formula": "Ni2B", "space_group": "I4/mcm", "share_of_atoms": 0.368, "formation_energy_eV_per_atom": -0.288, "structure_is_from": "the Materials Project"}, {"formula": "Ni3B", "space_group": "Pnma", "share_of_atoms": 0.07, "formation_energy_eV_per_atom": -0.241, "structure_is_from": "the Materials Project"}], "energy_above_that_mixture_meV_per_atom": -36}, "structure": {"cell": {"a": 9.479, "b": 7.301, "c": 10.894}, "sites": [["Y", "4a", 0, 0.1669, -0.0006], ["Ni", "4a", 0, 0.2193, 0.396], ["Ni", "4a", 0, 0.4324, 0.5777], ["Ni", "8b", 0.1311, 0.3258, 0.7615], ["Ni", "8b", 0.1311, 0.3431, 0.2194], ["Ni", "8b", 0.1321, 0.0139, 0.24], ["Ni", "8b", 0.1823, 0.1859, 0.5583], ["Ni", "8b", 0.1928, 0.4643, 0.4278], ["B", "4a", 0, 0.1629, 0.6581], ["B", "4a", 0, 0.488, 0.3394], ["B", "8b", 0.2066, 0.1939, 0.3733], ["B", "8b", 0.2155, 0.4579, 0.6104]], "relaxed_in": "r²SCAN", "before_relaxation": {"source": "a calculated one from the Materials Project", "space_group": "Cmc2_1", "cell": {"a": 9.466, "b": 7.3, "c": 10.916}, "sites": [["Y", "4a", 0, 0.1668, 0], ["Ni", "4a", 0, 0.2199, 0.3966], ["Ni", "4a", 0, 0.4335, 0.5773], ["Ni", "8b", 0.1308, 0.3259, 0.7614], ["Ni", "8b", 0.1311, 0.3429, 0.2197], ["Ni", "8b", 0.1326, 0.0138, 0.24], ["Ni", "8b", 0.1825, 0.1866, 0.5581], ["Ni", "8b", 0.1932, 0.4642, 0.4278], ["B", "4a", 0, 0.1629, 0.6582], ["B", "4a", 0, 0.4884, 0.34], ["B", "8b", 0.2067, 0.194, 0.3731], ["B", "8b", 0.2155, 0.4582, 0.6106]]}}, "notes_on_the_results": {"notes": ["Another structure of this formula, one from the Materials Project in space group R-3m, lies 2 meV per atom above the crystal, which counts as a tie, and has nearly the same volume.", "The relaxed crystal is itself among the listed phases, one from the Materials Project, and the Materials Project or the COD lists a sample in its space group.", "No lower state came from starting with parallel or opposed spins."]}, "run_times": {"relaxation_and_ground_state": ["The learned potential PET-OMat, first guess at the structure, which DFT may not use (38 atoms): 16 s on 4 vCPUs (AMD EPYC).", "r²SCAN single point, 16 runs: from 18 s (38 atoms, 96 k-points, light settings) to 96 s (76 atoms, 48 k-points, spin-polarised, light settings) on 16 vCPUs (AMD EPYC), summing to 13 min.", "r²SCAN relaxation (38 atoms, 100 k-points, 5 steps): 46 s on 16 vCPUs (AMD EPYC).", "r²SCAN single point with band energies (38 atoms, 144 k-points, bands at 129 k-points): 85 s on 16 vCPUs (AMD EPYC).", "Together these used 3.9 vCPU-hours."]}}